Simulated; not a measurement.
{"formula": "CeNpN3", "space_group": "Pnma", "property": "Mössbauer parameters", "of": {"nucleus": "237Np"}, "method": {"name": "r²SCAN", "program": "dft", "known_error": "In our tests its isomer shifts missed 6 measured ones by 6 mm/s on average, of a range of 92."}, "notes": ["The parameters are for atoms at rest. They are calculated with harder PAW data than usual. Velocities are for the γ ray of 59.54 keV. The coupling is eQVzz, for the ground level's tabulated quadrupole moment Q of +3886 mb (Stone, IAEA, INDC(NDS)-0833, 2021).", "The isomer shift is against NpAl₂, from the density at the nucleus by a straight line that is fitted to the measured shifts of 6 sites. So few sites, of which only one is in a metal, make the known error itself unsure. The one of Np(VI) was missed by 16 mm/s when it was left out of the fit. We haven't compared this nucleus's calculated couplings with measured ones.", "Spin–orbit coupling is left out, which can move the gradients at and beside Ce and Np. In our tests it moved some heavy elements' by next to nothing, and Bi's in Bi₂Se₃ by over half.", "The gradients are those of the magnetic state, whose order, uneven filling of the orbitals or slight distortion can give a site a gradient or an asymmetry that the structure's symmetry forbids.", "The remaining notes are on the crystal's structure and ground state.", "r²SCAN leaves the 4f electron of trivalent Ce at the Fermi level, which can make an insulator a metal. A partly filled 4f shell has several states in r²SCAN, and a calculation can end in one that is up to 0.1 eV per atom above the lowest.", "A partly filled 5f shell has several states in r²SCAN, and a calculation can end in one that is up to 0.1 eV per atom above the lowest, with another gap and another ranking of the magnetic orders. In our tests, r²SCAN's volumes for metals with moments on uranium, plutonium or americium ran from 6% too small to 15% too large.", "The ground state's moments on neptunium are the spins alone, without the orbital moments that spin–orbit coupling brings. The real moments on neptunium, and their order, may be quite different, and in many such metals they vanish.", "DFT can miss strong correlation in the 5f bands of neptunium, so the real states at the Fermi level may be quite different.", "r²SCAN can give a metal moments that are too large, or that the real one lacks, and can choose the wrong order."], "structure": {"cell": {"a": 5.984, "b": 8.354, "c": 5.826}, "sites": [["Ce", "4c", 0.0489, 0.25, 0.4905], ["Np", "4a", 0, 0, 0], ["N", "4c", 0.4659, 0.25, 0.6061], ["N", "8d", 0.1913, 0.5538, 0.715]], "relaxed_in": "r²SCAN", "starting_structure": "a calculated one from the Alexandria database"}, "values": {"sites": {"Np": {"isomer_shift_mm_per_s": -49, "quadrupole_coupling_mm_per_s": null}}}, "ground_state": {"method": "r²SCAN", "program": "dft", "energy_above_hull_meV_per_atom": 7, "magnetic_order": "ferromagnetic"}, "notes_on_the_results": {"notes": ["At Np the calculation gives a quadrupole coupling eQVzz of +47.08 mm/s, from Vzz = +24.1 at 25° to its shortest bond (to N) and η = 0.69, with Vzz in 10²¹ V/m².", "No quadrupole coupling is given as a value, since the f shell may be partly filled, and this calculation can't be relied on for which of its orbitals are filled.", "No hyperfine field is given, since at Np it usually comes mostly from the 5f electrons' orbital moment, which needs spin–orbit coupling.", "The remaining notes are on the crystal's structure and ground state.", "Spin–orbit coupling takes the ground state's density of states at the Fermi level from 0.46 to 0.58 per eV per atom."]}, "run_times": {"this_property": ["r²SCAN single point with electric field gradients, 3 runs (20 atoms, spin-polarised, 800 eV cutoff): from 12 min (288 k-points) to 18 min (640 k-points) on 16 vCPUs (Intel Xeon), summing to 46 min."]}}